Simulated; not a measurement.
{"formula": "NaSr2NpTe4", "space_group": "P2/m", "property": "magnetic ordering temperature, exchange couplings and magnons", "method": {"name": "r²SCAN+rVV10 fit to collinear orders' energies, with a classical Monte Carlo", "program": "The DFT code and UppASD 6.0.2", "known_error": "Our tests had too few crystals with such spins to give its error."}, "notes": ["The couplings are from the energies of collinear orders, with the relaxed crystal held. 20 runs were made, in cells of up to 32 atoms. The k-meshes have 12 to 24 points.", "The Curie–Weiss temperature is much rougher than an ordering temperature, and can have the wrong sign where couplings compete.", "With the same couplings, quantum spins S would have mean-field and Curie–Weiss temperatures (S + 1)/S times as large as these classical ones.", "The remaining notes are on the crystal's structure and ground state.", "A partly filled 5f shell has several states in r²SCAN, and a calculation can end in one that is up to 0.1 eV per atom above the lowest, with another gap and another ranking of the magnetic orders.", "The ground state's moments on neptunium are the spins alone, without the orbital moments that spin–orbit coupling brings. The real moments on neptunium, and their order, may be quite different, or they may vanish.", "With moments on an open 5f shell, the gap in r²SCAN+rVV10 was typically one to two thirds of HSE06's in our tests, both without spin–orbit coupling, which may narrow them.", "With spin–orbit coupling a gap in r²SCAN+rVV10 is usually too narrow, so it needn't be nearer the real one than the gap without.", "r²SCAN+rVV10 can choose the wrong magnetic order, or give one to a crystal that really has none."], "caution": "Some of these results are doubtful; see the notes after them.", "values": {"neel_temperature_K": null}, "structure": {"cell": {"a": 7.966, "b": 4.621, "c": 7.964, "beta": 108.91}, "sites": [["Na", "1a", 0, 0, 0], ["Sr", "1e", 0.5, 0.5, 0], ["Sr", "1g", 0.5, 0, 0.5], ["Np", "1f", 0, 0.5, 0.5], ["Te", "2m", 0.2363, 0, 0.7428], ["Te", "2n", 0.2402, 0.5, 0.2534]], "relaxed_in": "r²SCAN+rVV10", "starting_structure": "a calculated one from the Alexandria database"}, "ground_state": {"method": "r²SCAN+rVV10", "program": "dft", "energy_above_hull_meV_per_atom": 30, "magnetic_order": "antiferromagnetic"}, "notes_on_the_results": {"notes": ["The fit is too poor for any of the figures below to be given as a value. Such a misfit comes from couplings of more than two spins, from orbitals that are filled differently in different orders, or from longer couplings than could be fitted.", "They are fitted to E = −Σ J e·e over pairs of unit vectors, so a positive J favours parallel spins. There are 7 couplings, out to 9.3 Å, which take in those of longer bonds. Of the couplings, 6 are too small to tell from none, and taken as none. The fit misses the energies by 2.0 meV per spin, where those energies span 4.7 meV per spin. The spins are Np 4.0 μB, by the orders' net moments. Spin–orbit coupling is left out, and the functional describes the f moments of Np badly, so what follows may be far from the truth.", "The chief couplings in meV, each with the first atom's number of such neighbours: Np–Np +1.18 (2 at 9.24 Å).", "All of one atom's couplings add up to: Np +2.36 meV.", "In the model this order is stable against every small turn, so no spiral, canting or other order lies lower.", "In a classical Monte Carlo (UppASD) it orders at 0.19 K, against 9.1 K in mean field. Its couplings of over a twentieth of the strongest join the spins only into chains. The Monte Carlo's figure then rests on what little holds the order together, and on the shape of the sample that was simulated, so it isn't given as a value. Whether and where the real crystal orders would also depend on quantum fluctuations and on the anisotropy, which is left out. The Curie–Weiss temperature is +9.1 K for these classical spins.", "Magnons, by UppASD's linear spin-wave theory without anisotropy: their band is 2.4 meV wide, and the long waves depend too much on distant couplings to be settled."]}, "run_times": {"this_property": ["r²SCAN+rVV10 single point, 10 runs (spin-polarised): from 24 s (16 atoms, 24 k-points) to 8.3 min (32 atoms, 12 k-points) on 16 vCPUs (Intel Xeon), summing to 30 min.", "r²SCAN+rVV10 single point, 10 runs (16 atoms, spin-polarised): from 2.4 min (16 k-points) to 23 min (18 k-points) on 4 vCPUs (Intel Xeon), summing to 66 min.", "UppASD, classical Heisenberg Monte Carlo temperature scan with the model's ground state and spin waves (2 spins and 2 couplings per cell, supercells of some thousands of spins): 23 s on 16 vCPUs (AMD EPYC).", "Together these used 13 vCPU-hours."]}}